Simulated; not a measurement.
{"formula": "ZnCrF5", "space_group": "C2/c", "property": "relaxed structure and formation energy", "method": {"name": "r²SCAN+U (U = 1 eV on Cr)", "program": "dft", "known_error": "On oxides and halides with a U in our tests, it missed measured formation enthalpies by 0.03 eV per atom and volumes by 1% on average. Its competing phases and elements may have used any of our builds. Put on one zero, their energies agreed within 0.13 meV per atom in nine of ten, but about one magnetic run in fifty ended in another state."}, "notes": ["A learned potential took the relaxation's first steps, and DFT finished it. No distortion of lower symmetry was looked for, except any that an order of spins or orbitals brings, so the crystal may be unstable against one.", "The hull is built from a list of measured and predicted phases of these elements, in the same method. Most of those were relaxed by a learned potential and then loosely by DFT, which in a few left the potential's cell as it was.", "The energies of the metals with a U, and of O₂, F₂ and Cl₂, each have a shift that is fitted to measured formation enthalpies.", "In our tests on fluorides of Cr and Co, the method favoured the metal's higher valence by about 0.2 eV per metal atom, which bears on the energy above the hull.", "A label such as F1 counts that element's sites, in the structure's order.", "The formation energy is relative to hcp Zn, Cr's fitted energy and F₂'s fitted energy.", "Our list of phases has no other structure of this formula, so none was compared.", "The relaxed crystal is itself among the listed phases, one from the Materials Project.", "In our tests on five chlorides and bromides, the gap in r²SCAN with a U was up to 1.5 eV too narrow. We have tested no fluoride, whose gap may be several eV too narrow.", "r²SCAN+U can choose the wrong magnetic order, or give one to a crystal that really has none."], "caution": "Some of these results are doubtful; see the notes after them.", "structure": {"cell": {"a": 8.346, "b": 6.166, "c": 7.328, "beta": 115.73}, "sites": [["Zn", "4e", 0, 0.4771, 0.25], ["Cr", "4a", 0, 0, 0], ["F", "4e", 0, 0.0996, 0.25], ["F", "8f", 0.0303, 0.3, 0.9646], ["F", "8f", 0.2477, 0.052, 0.6367]], "relaxed_in": "r²SCAN+U (U = 1 eV on Cr)", "before_relaxation": {"source": "a calculated one from the Materials Project", "space_group": "C2/c", "cell": {"a": 8.572, "b": 6.354, "c": 7.484, "beta": 115.9}, "sites": [["Zn", "4e", 0, 0.4825, 0.25], ["Cr", "4a", 0, 0, 0], ["F", "4e", 0, 0.0956, 0.25], ["F", "8f", 0.0136, 0.3008, 0.9626], ["F", "8f", 0.25, 0.0297, 0.6308]]}}, "values": {"formation_energy_eV_per_atom": -2.808, "energy_above_hull_meV_per_atom": 48, "band_gap_eV": 3.02, "gap_is_direct": true, "least_direct_gap_eV": 3.02, "density_g_per_cm3": 4.15, "volume_Å3_per_atom": 12.13, "magnetic_order": "ferromagnetic", "kind_of_order_is_decided_in_this_method": false, "net_moment_μB_per_formula_unit": 3.0, "dimensions_of_bonding": 3, "is_polar": false, "nearest_neighbours_Å": {"Cr–F": 1.89, "Zn–F": 1.91}, "neighbours": {"Zn": "7 F (4 at 1.91 to 2.02 and 3 at 2.33 to 2.47 Å) [distorted ZnF₇ pentagonal bipyramid]", "Cr": "6 F (2 at 1.89, 2 at 1.90 and 2 at 1.93 Å) [CrF₆ octahedron, angles 83 to 97°]", "F1": "2 Cr at 1.93 Å (143° apart) and 1 Zn at 2.33 Å", "F2": "1 Cr at 1.90 Å and 2 Zn at 2.02 and 2.47 Å", "F3": "1 Cr at 1.89 Å and 1 Zn at 1.91 Å (Cr–F–Zn 164°)"}, "shortest_distances_of_other_pairs_Å": {"Zn–Cr": 3.47, "Cr–Cr": 3.66, "Zn–Zn": 3.67}, "lowest_mixture_of_other_formulas": [{"formula": "CrF3", "space_group": "R-3c", "share_of_atoms": 0.571, "formation_energy_eV_per_atom": -3.044, "structure_is_from": "the Materials Project"}, {"formula": "ZnF2", "space_group": "P4_2/mnm", "share_of_atoms": 0.429, "formation_energy_eV_per_atom": -2.605, "structure_is_from": "the Materials Project"}], "energy_above_that_mixture_meV_per_atom": 48}, "notes_on_the_results": {"notes": ["The lowest orders that were compared lie within 1 meV per magnetic atom of each other, so in this method the crystal would order only below about 10 K, if at all, unless other pairs of spins couple more strongly.", "In a separate calculation of its elastic constants at 0 K, a strain lowered the structure's energy, so it came out mechanically unstable. These values are for it undistorted.", "Through its 7 F, Zn shares edges with 2 Zn and 2 Cr, and corners with 4 Cr. Through its 6 F, Cr shares edges with 2 Zn, and corners with 4 Zn and 2 Cr (Cr–F–Cr 143°).", "The magnetic order is undecided, since the lowest states are too close to rank with confidence.", "The gap depends on the order: in r²SCAN+U and on the same k-points, another state, with opposed spins and no net moment, has a gap that is 0.50 eV wider.", "Occupations of the d shells' natural orbitals, out of 1 for each spin, with U = 1 eV on Cr: Cr, majority 0.97 × 3, 0.25, 0.22 and minority 0.20, 0.18, 0.10, 0.09, 0.07.", "The band gap is direct, at the zone-boundary point k = (1, 0, 0). Both edges of the gap belong to the majority spin. Here k is in the reciprocal axes of the conventional cell."]}, "run_times": {"relaxation_and_ground_state": ["The learned potential PET-OMat, first guess at the structure, which DFT may not use (14 atoms): 9 s on 4 vCPUs (Intel Xeon).", "r²SCAN+U single point, 14 runs: from 5 s (14 atoms, 48 k-points, spin-polarised, light settings) to 25 s (28 atoms, 24 k-points, spin-polarised, light settings) on 4 vCPUs, summing to 2.8 min.", "r²SCAN+U single point (14 atoms, 245 k-points, spin-polarised): 21 s on 16 vCPUs (AMD EPYC).", "r²SCAN+U single point (14 atoms, 245 k-points, spin-polarised): 3 s on one H100 GPU.", "r²SCAN+U relaxation (14 atoms, 63 k-points, spin-polarised, 7 steps): 8 s on 16 vCPUs (AMD EPYC).", "r²SCAN+U single point with band energies (14 atoms, 245 k-points, bands at 115 k-points, spin-polarised): 16 s on 16 vCPUs (AMD EPYC).", "r²SCAN+U single point with band energies (14 atoms, 245 k-points, bands at 21 k-points, spin-polarised): 64 s on 4 vCPUs (Intel Xeon Platinum 8124M).", "Together these used 28 vCPU-minutes and 3 s of an H100."]}}